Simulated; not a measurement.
{"formula": "Ba6InSn2", "space_group": "Immm", "property": "Bader charges", "method": {"name": "r²SCAN, with Bader's analysis of the density", "program": "our DFT code", "known_error": "In our tests on over 100 crystals, our DFT code's and VASP's mean charges of an element differed by 0.01 e in the median, and by about 0.3 e at most, in perchlorates, where our DFT code's match a calculation with all the electrons."}, "notes": ["Sites are numbered by element in the order of the structure's list, and are given only where an element's atoms differ by 0.05 e or more.", "A Bader charge is not an oxidation state: in a salt it's usually smaller, and in an alloy it also counts how the atoms share the space.", "Our own script averages the atoms' charges, and gives any maximum of the density on a bond between two like atoms of a non-metal or metalloid to those atoms.", "Electrons between the atoms, as in an electride, count as an atom's unless the density has a maximum there.", "The values leave out spin–orbit coupling."], "caution": "The crystal's structure or ground state is in some doubt; see the notes after the results.", "structure": {"cell": {"a": 11.58, "b": 11.662, "c": 12.479}, "sites": [["Ba", "8l", 0, 0.1937, 0.2504], ["Ba", "8m", 0.3088, 0, 0.3347], ["Ba", "8n", 0.2753, 0.1746, 0], ["In", "2a", 0, 0, 0], ["In", "2c", 0.5, 0.5, 0], ["Sn", "4g", 0, 0.3369, 0], ["Sn", "4j", 0.5, 0, 0.1187]], "relaxed_in": "r²SCAN", "starting_structure": "a calculated one from the Alexandria database"}, "values": {"mean_charges_e": {"Ba": 0.99, "In": -1.98, "Sn": -1.75}, "charges_of_unlike_sites_e": {"Ba1": 0.93, "Ba2": 1.0, "Ba3": 1.04, "In1": -1.79, "In2": -2.17}, "mean_basin_volumes_Å3": {"Ba": 38.6, "In": 72.3, "Sn": 52.4}, "electrons_outside_the_atoms_per_formula_unit": 0.46}, "ground_state": {"method": "r²SCAN", "program": "our DFT code", "energy_above_hull_meV_per_atom": 94, "magnetic_order": "ferromagnetic"}, "notes_on_the_results": {"notes": ["The density has maxima away from the nuclei, whose 0.46 electrons per formula unit belong to no atom.", "The basins leave out 3% of the cell, where the density is under 0.001 electrons per bohr³ or belongs to no atom.", "The remaining notes are on the crystal's structure and ground state.", "DFT often gives a metal weak moments that the real one lacks, so this one's may not be real."]}, "run_times": {"this_property": ["Our DFT code, r²SCAN single point with Bader charges (18 atoms, 108 k-points, spin-polarised): 1.9 min on 16 vCPUs (Intel Xeon)."]}}